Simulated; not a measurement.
{"formula": "Ba3PbO", "space_group": "Pm-3m", "property": "surface energy and work function", "of": {"face": "(1 1 1)", "terminations": ["O, with Ba3Pb at 1.57 Å beneath it as cut", "Ba3Pb, with O at 1.57 Å beneath it as cut"]}, "method": {"name": "r²SCAN+rVV10 on a slab", "program": "dft", "known_error": "In our r²SCAN tests, work functions were 0.2 eV too low on average and up to 0.7 (37 faces of 16 crystals), and five elements' mean surface energies within 21% of measurement; compounds' are untested."}, "notes": ["The surface stress is rough: in our test on one face of a metal, it went from 0.8 to 1.9 N/m with the mesh and the thickness.", "The cut breaks 11.6 Ba–Pb (3.86 Å) and 5.8 Ba–O (2.73 Å) bonds per nm², for the two new faces together.", "The slab's two sides differ, so its energy and stress are their means, and any pair of numbers is in the order of the terminations.", "The slab is bare and stoichiometric. A learned potential (PET-OMat) chose its cut and starting positions, from which r²SCAN+rVV10 relaxed it, with its middle held. A reconstruction may have been missed, and no other thickness was tried.", "The values leave out spin–orbit coupling."], "caution": "Some of these results are doubtful; see the notes after them.", "values": {"mean_surface_energy_J_per_m2": 0.86, "work_function_eV": [2.9, 2.75], "mean_tensile_surface_stress_averaged_over_directions_N_per_m": 0.1, "outer_atoms_move_out_from_slab_middle_A": [{"O": -0.76}, {"Ba": 0.02, "Pb": -0.16}]}, "structure": {"cell": {"a": 5.453}, "sites": [["Ba", "3c", 0, 0.5, 0.5], ["Pb", "1a", 0, 0, 0], ["O", "1b", 0.5, 0.5, 0.5]], "relaxed_in": "r²SCAN+rVV10", "starting_structure": "a measured one from the Crystallography Open Database", "slab": {"atoms": 25, "thickness_A": 15.7, "surface_cell": {"a": 7.71, "b": 7.71, "gamma": 60.0}}}, "ground_state": {"method": "r²SCAN+rVV10", "program": "dft", "energy_above_hull_meV_per_atom": 0, "magnetic_order": "none"}, "notes_on_the_results": {"notes": ["Those differ slightly, which adds to the error of any difference between the runs, and can by itself fail a check.", "Another cut of this face gives 0.79 J/m².", "The remaining notes are on the crystal's structure and ground state.", "The ground state's bands, in r²SCAN+rVV10, touch or overlap only slightly, and that functional can close a real gap."]}, "run_times": {"this_property": ["The learned potential PET-OMat, first guess at the structure, which DFT may not use (5 atoms): 8 s on 4 vCPUs (Intel Xeon).", "The learned potential PET-OMat, screening and relaxations of candidate slabs, 3 runs (at most 112 atoms): from 38 s (1 face) to 3.7 min (7 faces) on 16 vCPUs, summing to 5.1 min.", "r²SCAN+rVV10 relaxation in a fixed cell, 4 runs (cell with vacuum): from 12 s (15 atoms, 49 k-points, 4 steps) to 2.2 min (50 atoms, 15 k-points, 5 steps) on 16 vCPUs, summing to 4.9 min.", "r²SCAN+rVV10 relaxation in a fixed cell (20 atoms, 35 k-points, cell with vacuum, 5 steps): 64 s on 4 vCPUs (Intel Xeon 6975P-C).", "r²SCAN+rVV10 single point, 4 runs: from 15 s (5 atoms, 1,200 k-points) to 56 s (5 atoms, 1,344 k-points) on 4 vCPUs (Intel Xeon), summing to 2.6 min.", "r²SCAN+rVV10 single point, 5 runs: from 38 s (10 atoms, 600 k-points) to 1.9 min (50 atoms, 40 k-points, cell with vacuum) on 16 vCPUs (Intel Xeon), summing to 5.6 min.", "r²SCAN+rVV10 single point (30 atoms, 50 k-points, cell with vacuum): 4.0 min on 16 vCPUs (Intel Xeon).", "Together these used 5.5 vCPU-hours.", "These runs were for 5 cuts of its faces together."]}}